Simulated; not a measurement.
{"formula": "SbSiTe3", "space_group": "R-3", "property": "band gap under pressure", "method": {"name": "r²SCAN+rVV10, from cells of slightly less and more volume with the shape and atoms relaxed, at 0 K", "program": "dft", "known_error": "In our tests of r²SCAN on nine mostly stiff crystals without moments, the gap's dE/d ln V was on average 1.0 eV from the measured one and its dE/dP 7 meV per GPa, though a soft crystal's error per GPa can be many times that."}, "notes": ["Its molecules, chains or layers are only weakly bound to one another, so the modulus, and any slope per GPa, is rough.", "The slopes leave out spin–orbit coupling, which can change them.", "The remaining notes are on the crystal's structure and ground state.", "Without spin–orbit coupling, a narrow gap in r²SCAN+rVV10 of a compound of Sb, Te, Hg or Tl can be too wide as well as too narrow.", "With spin–orbit coupling a gap in r²SCAN+rVV10 is usually too narrow, so it needn't be nearer the real one than the gap without."], "values": {"gap_slope_with_pressure_meV_per_GPa": -124, "gap_slope_with_log_volume_eV": 2.7, "least_direct_gap_slope_with_log_volume_eV": 3.08, "hydrostatic_bulk_modulus_GPa": 21.8}, "structure": {"cell": {"a": 7.204, "c": 21.635}, "sites": [["Sb", "6c", 0, 0, 0.1665], ["Si", "6c", 0, 0, 0.4468], ["Te", "18f", -0.0002, 0.3321, 0.5904]], "relaxed_in": "r²SCAN+rVV10", "starting_structure": "a calculated one from the Open Quantum Materials Database"}, "ground_state": {"method": "r²SCAN+rVV10", "program": "dft", "energy_above_hull_meV_per_atom": 0, "band_gap_eV": 0.72, "band_gap_with_spin_orbit_eV": 0.5, "magnetic_order": "none"}, "notes_on_the_results": {"notes": ["With 2% less and more volume (steps of 0.02 in ln V), and the shape and atoms relaxed, the pressure changes by +0.48 and −0.39 GPa, which is a bulk modulus of 21.8 GPa. Each 1% of volume changes a by 0.15% and c by 0.70%.", "The r²SCAN+rVV10 gap changes by −58 meV when squeezed and by +50 meV when stretched, so dE/d ln V is 2.70 eV and dE/dP is −123.6 meV per GPa.", "The least direct gap changes by −63 meV when squeezed and by +60 meV when stretched, so its dE/d ln V is 3.08 eV and its dE/dP is −141.2 meV per GPa."]}, "run_times": {"this_property": ["r²SCAN+rVV10 relaxation in a fixed cell, 5 runs (10 atoms, 5×5×5 k-mesh): from 10 s (1 step) to 45 s (5 steps) on 16 vCPUs, summing to 2.6 min.", "r²SCAN+rVV10 single point with band energies, 3 runs (10 atoms, 81 k-points): from 12 s (bands at 16 k-points) to 14 s (bands at 17 k-points) on 4 vCPUs (AMD EPYC), summing to 39 s.", "Together these used 45 vCPU-minutes."]}}